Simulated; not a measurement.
{"property": "binding of a point defect to a dislocation", "host": "GaP", "host_structure": "zinc-blende", "dislocation": "90° Shockley partial", "burgers_vector": "1/6⟨112⟩, 2.23 Å long", "line": "⟨110⟩", "glide_plane": "{111}", "core": "P core", "form": "glide set, with the double-period reconstruction", "defect": "interstitial H", "series": ["Interstitials at the 90° Shockley partial (P core; double period) in GaP, by defect", "Interstitial H at the dislocations of GaP, by dislocation"], "definition": "The defect's energy in the perfect crystal less that at its best place found at the core, each over the same cell without it, so that a positive value means attraction. The defect is defined by the atoms added and removed, and may take any shape. The main value has the Fermi level at the middle of each method's own gap, and on each side the charge that HSE06 makes stable there, among those found. The cores' own bands keep their filling.", "cell": "A periodic cell of 576 atoms, 15.4 Å long along the line, has two straight dislocations of opposite sign, joined by a ribbon of intrinsic stacking fault. Each lies 19 Å from the nearest other, and the cell was strained to cancel its mean stress, except along the line. The two cores are chemically unlike, and can carry opposite charges, which shifts each one's electrostatic potential. One dislocation takes the defect.", "method": "Plane-wave PAW DFT in our DFT code, at 0 K, with no vibrations or spin–orbit coupling. Every run has a cutoff of 330 eV (the middle of its fade, and below the program's default for many elements) and Gaussian smearing of 0.01 eV. r²SCAN relaxed the structures, at its own lattice. The values in HSE06 and a dielectric-dependent r²SCAN hybrid (10.7% exact exchange, which is 1/ε∞ in r²SCAN) are single points on those. Each supercell's energy follows our DFT code's search for lower electronic states, magnetic ones included. The reference is a perfect supercell of 576 atoms with the same length along the line. Forces are under 0.02 eV/Å, at the k-point (¼, ¼, ¼). Charged cells have Kumagai and Oba's correction, with r²SCAN's static permittivity (a mean of 11.4), and the two cells are aligned by the potential at the atoms farthest from the cores. A charge counts only where our own test finds its carriers bound to the defect, and not spread through the cell or along a core. A carrier that only a hybrid's own relaxation would trap is missed.", "search": "At the core the learned potential PET-MAD made 96 relaxations, from unlike hollows and other places and from random leaps. At each charge of the main search another learned potential relaxed 76 starts. DFT relaxed 29 structures: the lowest of those, and at other charges its own lowest and some with a bond opened. The perfect crystal was searched likewise, with 10 in DFT.", "known_errors": "This kind of calculation missed its small check against measurements. In Si, r²SCAN binds neutral O 44% and neutral B 90% more strongly than measured, and neutral Au 53% more weakly, though measurements average over sites. A weaker check of sites, mostly against images of nitride alloys, passed with 9 of 10: in eight cases in GaN, AlN and diamond (four from one experiment) r²SCAN puts the solute on the observed side of the core, as its size alone would, and in GaN it picks the dislocation that gathers more Al, but not the one that gathers more Mg. Binding energies in other hosts, and the charge levels, are unchecked. In 15 repeats, a cell with 1.8 times the atoms changed r²SCAN's binding by 0.025 eV (3%) on average, and by up to 0.08 eV (20%) for a charged dopant in GaAs. In 5, a longer line changed it by 0.016 eV (1%) on average. In 29 random cases, two searches from different seeds, one twice as wide and neither with exchanges of atoms, gave main values within 0.05 eV in 25. For a vacancy and an interstitial in SiC they differed by 0.6 and 0.7 eV (19 and 66%). In 6 cases the energy at some charge differed by over 0.1 eV, so the other charges and the levels are less sure. On 67 bindings in 14 semiconductors, r²SCAN in VASP differed by 0.024 eV (2%) on average, and at most by 0.18 eV (43%), for Cu in InP. That leaves out five in which VASP ended in another spin state, and those in which it gave no value. In 58 tests of r²SCAN, PBEsol and RPBE on small cells, these settings gave forces within 0.5% of those at 600 eV with the default cores.", "doubts": ["A charged defect's binding here includes the electrostatic potential of a charged line, which depends on the distance to the other core, and in a real crystal on its screening.", "Some of these results are doubtful; see the notes after them."], "charge": {"at_the_core": -1, "in_the_perfect_crystal": 1}, "binding_energy_eV": {"r²SCAN": 1.79, "HSE06": 1.6, "dielectric-dependent r²SCAN hybrid": 1.76}, "agreement": "All find attraction. They span 0.19 eV, or 11% of their mean size.", "by_charge": {"+3": {"r²SCAN at the core": "changes the other dislocation's bonds, probably by passing carriers to it", "r²SCAN in the perfect crystal": "not calculated"}, "+1": {"r²SCAN at the core": "1 P at 1.42 Å, 0.0 μB", "r²SCAN in the perfect crystal": "1 P at 1.42 Å, 0.0 μB", "binding_eV": {"r²SCAN": 0.26, "HSE06": 0.28}}, "0": {"r²SCAN at the core": "leaves holes in a band", "r²SCAN in the perfect crystal": "1 P at 1.50 Å, 1.0 μB"}, "−1": {"r²SCAN at the core": "1 P at 1.42 Å, 0.0 μB", "r²SCAN in the perfect crystal": "1 Ga at 1.72 Å, 0.0 μB", "binding_eV": {"r²SCAN": 2.0, "HSE06": 1.98}}, "−2": {"r²SCAN at the core": "1 P at 1.42 Å, 1.0 μB, but not stable while the clean core is neutral, so the core itself may hold these carriers", "r²SCAN in the perfect crystal": "not calculated"}, "−3": {"r²SCAN at the core": "1 P at 1.43 Å, 0.0 μB, but not stable while the clean core is neutral, so the core itself may hold these carriers", "r²SCAN in the perfect crystal": "not calculated"}}, "charge_levels": {"about": "Transitions between the charges that count, in eV above the perfect crystal's valence edge, so with no shallow, hydrogen-like ones. HSE06 has only the charges that r²SCAN makes stable, or nearly so, in or near its gap, at the core or in the crystal. The core's are given only within the window in which the clean core stays neutral, as judged by the clean array's bands and by opening a bond to trap two carriers. Here it's narrowed by a deeper trap, which separate runs found by relaxing a guest's charged form without the guest.", "r²SCAN": {"crystal's_gap": 1.85, "in_the_perfect_crystal": {"+1/−1": 1.03}, "window": [0.45, 0.92], "at_the_core": "none found", "binding_eV_with_the_Fermi_level_at_the_window's_ends": [0.84, 1.78]}, "HSE06": {"crystal's_gap": 2.23, "in_the_perfect_crystal": {"+1/−1": 1.3}, "window": [0.52, 1.25], "at_the_core": "none found", "binding_eV_with_the_Fermi_level_at_the_window's_ends": [0.41, 1.87]}}, "by_place": {"about": "r²SCAN's binding at each unlike place that it relaxed, with the charge +1 there and in the perfect crystal. It leaves out 2 where the defect didn't hold that charge or the other dislocation changed, which may be lower.", "columns": ["x from the core's middle (Å)", "y", "the clean site's volume (% over the crystal's)", "nearest atoms", "binding (eV)"], "rows": [[2.5, 0.4, 2.2, "1 P at 1.42 Å", 0.26], [-2.2, 0.4, 2.2, "1 P at 1.42 Å", 0.24], [1.1, 2.8, 4.9, "1 P at 1.43 Å", 0.22], [-0.2, 2.9, 4.7, "1 P at 1.43 Å", 0.18]]}, "structures_in_r²SCAN": {"about": "Of the main states. Atoms are given in Å from the guest, with z along the line, and at the core y normal to {111}. The crystal's nearest neighbours are 2.36 Å apart. An interstitial's clean site is the six nearest atoms of the clean cell. A Löwdin charge depends on its basis, and suits only a comparison of the two places.", "clean_core": {"period_ang": 7.71, "in_7.71_ang_of_line": {"rings_of_3_4_5_or_7_atoms": {"5": 4, "7": 8}, "atoms_without_their_four_usual_neighbours": {"P bonded to 3 Ga and 1 P": 4}}, "shortest_and_longest_bonds_ang": {"Ga–P": [2.29, 2.49], "P–P": [2.25, 2.25]}, "least_and_greatest_bond_angle_deg": [93, 133]}, "at_the_core": {"ang_from_the_core's_middle": 1.6, "side": "level with its middle", "clean_site's_Voronoi_volume_percent_over_the_crystal's": 1.7, "electron's_potential_energy_at_the_clean_site_over_the_far_atoms'_eV": -0.6, "nearest_atoms": "1 P at 1.42 Å", "host_atoms_that_moved_over_0.3_bonds": 1, "Lowdin_charge_e": 0.0, "moment_added_to_the_cell_muB": 0.0, "charge_correction_eV": 0.06, "atoms": ["H 0.00 0.00 0.00", "P -1.32 0.03 0.53", "P 1.39 0.09 -2.01", "Ga 2.39 1.07 0.12", "P 1.56 0.25 2.14", "Ga -2.08 1.07 -1.42", "Ga -1.45 -2.31 0.40", "Ga -0.68 1.06 2.55", "P -0.66 0.08 -2.98", "Ga 1.81 -2.23 -1.70", "P -0.33 -3.09 -1.51", "Ga 1.79 -2.12 2.19", "P -0.34 -3.01 2.32", "P -1.47 3.37 -1.58", "P 2.09 3.42 0.22", "P 2.89 -2.92 0.26"]}, "in_the_perfect_crystal": {"nearest_atoms": "1 P at 1.42 Å", "host_atoms_that_moved_over_0.3_bonds": 0, "Lowdin_charge_e": -0.02, "moment_added_to_the_cell_muB": 0.0, "charge_correction_eV": 0.07, "atoms": ["H 0.00 0.00 0.00", "P 0.01 1.42 0.00", "Ga 0.02 -1.88 0.00", "Ga -1.14 1.93 -2.01", "Ga -1.14 1.93 2.01", "Ga 2.33 1.92 0.00", "P -2.27 -2.14 0.00", "P 1.16 -2.14 -1.98", "P 1.16 -2.14 1.98", "P -3.33 1.06 -1.93", "P -3.33 1.06 1.93", "P 0.02 1.06 -3.86", "P 0.02 1.06 3.86", "P 3.36 1.06 -1.93", "P 3.36 1.06 1.93", "Ga -3.33 -1.30 -1.96", "Ga -3.33 -1.30 1.96", "Ga -0.01 -1.30 -3.87", "Ga -0.01 -1.30 3.87", "Ga 3.38 -1.30 -1.91", "Ga 3.38 -1.30 1.92"]}}, "notes_on_the_results": {"doubts": ["In r²SCAN the clean cell would itself take up charge at that Fermi level, so the neutral line isn't the true reference there."]}, "run_times": ["r²SCAN relaxation of the host alone in the dipole's cell, with a search for lower electronic states, in our DFT code (576 atoms): 44 s on one H200.", "a search of a defect's sites and shapes, with the learned potential PET-MAD, 2 runs (576 atoms): 690 to 1,140 s each on 16 vCPUs (AMD EPYC).", "r²SCAN relaxation of the defect in the dipole's cell, with a search for lower electronic states, in our DFT code, 29 runs (577 atoms): 46 to 392 s each on one H100.", "relaxations with a learned potential, and not DFT, 11 runs (577 atoms): 12 to 24 s each on one shared H100.", "r²SCAN relaxation of the host after the guest has left, in the dipole's cell, with a search for lower electronic states, in our DFT code, 5 runs (576 atoms): 55 to 129 s each on one H100.", "HSE06 single point of the defect in the dipole's cell, with a search for lower electronic states, in our DFT code, 4 runs (577 atoms): 88 to 100 s each on one H100.", "HSE06 single point of the host alone in the dipole's cell, with a search for lower electronic states, in our DFT code (576 atoms): 79 s on one H200.", "r²SCAN relaxation of carriers that the clean core traps, in the dipole's cell, with a search for lower electronic states, in our DFT code, 2 runs (576 atoms): 50 to 233 s each on one H100.", "HSE06 single point of carriers that the clean core traps, in the dipole's cell, with a search for lower electronic states, in our DFT code (576 atoms): 93 s on one H100.", "dielectric-dependent r²SCAN hybrid single point of the defect in the dipole's cell, with a search for lower electronic states, in our DFT code (577 atoms): 122 s on one H100.", "dielectric-dependent r²SCAN hybrid single point of the host alone in the dipole's cell, with a search for lower electronic states, in our DFT code (576 atoms): 105 s on one H200.", "r²SCAN relaxation of the host alone in the perfect supercell, with a search for lower electronic states, in our DFT code (576 atoms): 35 s on one H200.", "r²SCAN relaxation of the defect in the perfect supercell, with a search for lower electronic states, in our DFT code, 10 runs (577 atoms): 42 to 92 s each on one H100.", "HSE06 single point of the defect in the perfect supercell, with a search for lower electronic states, in our DFT code, 2 runs (577 atoms): 89 to 92 s each on one H100.", "HSE06 single point of the host alone in the perfect supercell, with a search for lower electronic states, in our DFT code (576 atoms): 79 s on one H200.", "dielectric-dependent r²SCAN hybrid single point of the defect in the perfect supercell, with a search for lower electronic states, in our DFT code (577 atoms): 123 s on one H100.", "dielectric-dependent r²SCAN hybrid single point of the host alone in the perfect supercell, with a search for lower electronic states, in our DFT code (576 atoms): 112 s on one H200."]}